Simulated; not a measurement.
{"formula": "LiTbS2", "space_group": "R-3m", "property": "refractive index and optical absorption", "method": {"name": "r²SCAN by independent particles, moved to HSE06's gap, without excitons, local fields, phonons or spin–orbit coupling", "program": "our DFT code", "known_error": "We have no test with 4f electrons held in the core, and in our tests on 54 other crystals with direct gaps over 1.2 eV, it missed the refractive index measured below the gap by 3% on average."}, "notes": ["The 4f electrons of Tb are held in the core, so every transition from or to them is missing, and the real crystal can absorb light below these onsets.", "The onsets share the error of HSE06's gap. In our tests on six semiconductors with 4f electrons in the core, HSE06's gap was narrower than the measured one, mostly an edge of absorption, by 0.35 eV on average and by up to 0.6.", "Coordinates of k are in the reciprocal axes of the conventional cell.", "The remaining notes are on the crystal's structure and ground state.", "Tb is calculated as trivalent, with its 4f electrons held in the core, so their moment and levels are left out. Its PAW file is pslibrary's, regenerated with an added f projector that was set by agreement with VASP.", "The gap in r²SCAN is usually too narrow, but the 4f levels that are left out, above all Pr's and Tb's, can really lie inside a wide gap, and make the real one narrower still."], "caution": "The crystal's structure or ground state is in some doubt; see the notes after the results.", "values": {"refractive_index_at_long_wavelengths": 2.32, "electronic_permittivity": 5.4, "refractive_index_at_589_nm": 2.44, "refractive_index_at_589_nm_by_polarisation": {"across c": 2.48, "along c": 2.36}, "birefringence_at_long_wavelengths": 0.095, "birefringence_at_589_nm": 0.115, "abbe_number": 15, "onset_of_direct_absorption_at_1_per_μm_eV": 3.87, "onset_above_band_gap_eV": 1.07, "onset_of_direct_absorption_at_10_per_μm_eV": 3.91, "direct_absorption_at_589_nm_per_μm": 0, "efficiency_of_an_ideal_solar_cell_0.5_μm_thick_by_direct_absorption_percent": 0.1}, "structure": {"cell": {"a": 3.925, "c": 18.534}, "sites": [["Li", "3a", 0, 0, 0], ["Tb", "3b", 0, 0, 0.5], ["S", "6c", 0, 0, 0.2501]], "relaxed_in": "r²SCAN", "starting_structure": "a calculated one from the Materials Project"}, "ground_state": {"method": "r²SCAN", "program": "our DFT code", "energy_above_hull_meV_per_atom": 0, "magnetic_order_without_4f_moments": "none"}, "notes_on_the_results": {"notes": ["Every transition is moved up by 0.60 eV, which makes the least direct gap 3.87 eV, as in HSE06. The band gap in HSE06 is 2.80 eV, and without phonons nothing is absorbed between the two.", "The transition across r²SCAN's least direct gap, at the zone-boundary point k = (0, 0.5, 1), is allowed: its Kane energy 2|p|²/m is 2.24 eV, as a mean over polarisations (1.1 across c and 4.5 along c).", "Up to 11 eV, the mean ε₂, smoothed by 0.1 eV, has peaks of 9.3 at 4.6 eV and 10 at 7.1 eV.", "Sunlight (AM1.5G) offers 3.1 mA/cm² above the band gap of 2.80 eV, of which a film 500 nm thick on a mirror, with no reflection at its front, absorbs 0.0 by direct transitions. With only the radiative loss of a perfect absorber with that gap, a film's efficiency would be 0.1%. With so indirect a gap a real film also absorbs with a phonon's help, as silicon does, and could be far more efficient.", "The remaining notes are on the crystal's structure and ground state.", "Learned potentials relaxed some other structures of this formula and put them higher, and DFT didn't calculate them, so one may still be lower."]}, "run_times": {"this_property": ["Our DFT code, HSE06 single point with band energies (4 atoms, 108 k-points, bands at 3 k-points): 56 s on 16 vCPUs (Intel Xeon).", "Our DFT code, r²SCAN single point with independent-particle optics, 2 runs (4 atoms, 196 k-points): 6 s (1 k-point for the optics, 14 empty bands) and 21 s (22 empty bands, k·p interpolation between the k-points) on 4 vCPUs (Intel Xeon).", "Together these used 17 vCPU-minutes."]}}